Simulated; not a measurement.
{"formula": "BaAgSF", "space_group": "P4/nmm", "property": "lattice thermal conductivity", "of": {"temperature_K": 300}, "method": {"name": "the phonons' Boltzmann equation with three-phonon, four-phonon and isotope scattering, and wave-like tunnelling between branches, on forces from r²SCAN", "program": "The DFT code, phono3py 4.13 and FourPhonon 1.3, with our own scripts for the force constants", "known_error": "In our tests near 300 K, some in PBEsol, crystals that were too anharmonic for this method or had imaginary modes came out at 0.3 to 4 times the measured value."}, "notes": ["The crystal is taken as perfectly ordered, and any mixing of its elements on one kind of site, as in a solid solution, would usually lower the conductivity, and greatly if their masses differ widely.", "Wavevectors q are in the reciprocal axes of the conventional cell.", "The remaining notes are on the crystal's structure and ground state.", "r²SCAN puts Cu's and Ag's filled d levels too high, so such a compound's gap is typically 0.6 to 1.1 eV too narrow, and can close."], "caution": "Some of these results are doubtful; see the notes after them.", "structure": {"origin_choice": 2, "cell": {"a": 4.245, "c": 9.37}, "sites": [["Ag", "2a", 0.75, 0.25, 0], ["Ba", "2c", 0.25, 0.25, 0.3339], ["S", "2c", 0.25, 0.25, 0.8239], ["F", "2b", 0.75, 0.25, 0.5]], "relaxed_in": "r²SCAN", "starting_structure": "a calculated one from the Materials Project"}, "values": {"conductivity_W_per_m_K": null}, "ground_state": {"method": "r²SCAN", "program": "dft", "energy_above_hull_meV_per_atom": 0, "magnetic_order": "none"}, "notes_on_the_results": {"notes": ["The conductivity isn't settled, since at 300 K the calculated widths of its phonons are on average 8.1% of their frequencies, and we trust this perturbation theory only up to 8%. Without four-phonon scattering, whose calculated rates are unsure once they are so high, the mean width would be 4.9%. The fitted force constants give no imaginary phonon.", "The solution itself came to 1.18 W/(m K), as a mean over directions. That and the figures below may be far off, and count as no values. In our tests, crystals that were too anharmonic mostly came out at 0.4 to 0.9 times their measured conductivities, but CuI at 4 times. The force constants were fitted to the forces in 90 randomly displaced supercells, with Born charges found by perturbation theory with r²SCAN.", "By direction, the solution came to 1.44 W/(m K) in the plane of a and b, and 0.67 along c.", "The heat capacity is 1.86 MJ/(m³ K). In displacements as large as classical thermal motion's, the cubic forces are 24% of the harmonic ones. The strongest bonds set that figure, which says little of a loosely held atom. Over all the modes, most of which carry little heat, the phonons' widths are on average 8.1% of their frequencies, and would be 4.9% without four-phonon scattering. Four-phonon collisions make 29% of the scattering of those that carry the heat.", "Half of the heat is carried by phonons below 55 cm⁻¹, and nine tenths below 225, in a spectrum that reaches 352. Half is carried by free paths of over 3.7 nm, in modes that hold 3.5% of the heat capacity. Half is carried by phonons that are faster than 1.8 km/s, and half by those that live longer than 2.8 ps. These medians follow whichever modes still carry the heat, so more scattering can raise them. Those figures are of the mean over directions. In the worst one, half of the heat is carried by modes that hold 0.07% of the heat capacity, and the carriers' velocities have a median component that way of 2.0 km/s, and their lifetimes a median of 11 ps. In the best, those are 3.1%, 1.4 km/s and 2.4 ps.", "By frequency, in steps of 25 cm⁻¹ from zero, the shares of the heat are 18, 28, 14, 15, 5, 2, 2, 2, 5 and 5%, with 5% above 250. By branch, counted from the lowest at each wavevector, the first 6 carry 13, 16, 19, 2, 5 and 2%, and the other 18 together 42%.", "These are the 8 modes with the largest shares of the heat on this mesh of 1,183 wavevectors, each with its number of equivalent wavevectors, its frequency, speed and lifetime, and their joint share: branch 3 at q = (0, 0, 1/7), ×2, 18 cm⁻¹, 3.5 km/s, 65 ps, 5.0%; branch 3 at q = (1/13, 0, 0), ×4, 25 cm⁻¹, 3.9 km/s, 19 ps, 4.7%; branch 3 at q = (1/13, 0, 1/7), ×8, 32 cm⁻¹, 3.6 km/s, 8.9 ps, 2.9%; branch 1 at q = (1/13, 0, 1/7), ×8, 15 cm⁻¹, 1.9 km/s, 31 ps, 2.8%; branch 3 at q = (1/13, 1/13, 0), ×4, 33 cm⁻¹, 3.5 km/s, 11 ps, 1.8%; branch 2 at q = (1/13, 0, 0), ×4, 14 cm⁻¹, 2.3 km/s, 20 ps, 1.8%; branch 1 at q = (1/13, 1/13, 1/7), ×8, 19 cm⁻¹, 2.0 km/s, 14 ps, 1.4%; branch 3 at q = (1/13, 1/13, 1/7), ×8, 38 cm⁻¹, 3.2 km/s, 6.0 ps, 1.4%. The modes nearest Γ also stand for the longer waves that the mesh misses, so their shares, and those of the lowest frequencies, depend on the mesh. The four-phonon rates are sampled at random, so the lifetime and share of a mode that is scattered mostly that way can be far off.", "It would be 62% higher without four-phonon scattering, the same with one isotope of each element, and 1% lower by relaxation times, which treat every collision as resisting the flow. The rise without four-phonon scattering is more than those collisions' share suggests, partly since it rests on modes with little other scattering, which are sampled coarsely. Tunnelling between modes gives 14% of it, or 0.17 W/(m K), which is left out of the shares of the heat above. Our own correction for the longest sound waves, which phono3py's mesh samples poorly, gives 8% of the conductivity. In grains of 100 nm, whose walls scatter every phonon, it is 1.03 W/(m K), or 87% as much. Of the heat in those grains, tunnelling aside, half is carried below 67 cm⁻¹ and nine tenths below 233, and the lowest three branches carry 41%. With the bulk crystal's tunnelling, the conductivity within such a grain is 1.30 W/(m K) along a, 1.30 along b and 0.49 along c. Tunnelling isn't calculated again for the mean values without four-phonon scattering, with one isotope of each element and in grains, but is held at 0.17 W/(m K).", "By the fitted force constants, the lowest optical mode at Γ is 44 cm⁻¹, moving the atoms mostly perpendicular to c, with 62% of its kinetic energy on Ag and 32% on Ba; and the lowest mode of the waves that double the cell, at Z, is 30 cm⁻¹, moving the atoms mostly perpendicular to c, with 92% of its kinetic energy on Ag. Under 40 cm⁻¹ the fit can be off by tens of cm⁻¹, and can hide a weak instability.", "At 300 K its phonons are strongly damped. Heat then also shifts their frequencies, which is left out, and can change the value by a third or more.", "A separate calculation of its harmonic spectrum, by frozen waves, found no imaginary mode at its own wavevectors."]}, "run_times": {"this_property": ["Drawing of randomly displaced supercells: 1 s on 4 vCPUs (Intel Xeon).", "r²SCAN single point, 84 runs: from 16 s (24 atoms, 12 k-points) to 48 s (40 atoms, 2×2×2 k-mesh) on 4 vCPUs (AMD EPYC), summing to 39 min.", "r²SCAN single point, 10 runs: from 11 s (40 atoms, 12 k-points) to 55 s (40 atoms, 3×3×3 k-mesh) on 16 vCPUs, summing to 3.0 min.", "r²SCAN DFPT permittivity and Born charges with their ground state (8 atoms, 100 k-points, further k-points of its own for the field's response): 61 s on 4 vCPUs (AMD EPYC).", "phono3py and FourPhonon, phonon Boltzmann transport with three-phonon scattering and randomly sampled four-phonon processes, after a fit of force constants to given forces (8 atoms, 1,183 three-phonon q-points): 2.5 min on 16 vCPUs (AMD EPYC).", "Together these used 4.1 vCPU-hours."]}}